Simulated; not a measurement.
{"formula": "Rb4Np3PuO12", "space_group": "C2/m", "property": "magnetic ground state among collinear orders", "method": {"name": "r²SCAN+U (U = 1 eV on Np and 1 eV on Pu)", "program": "dft", "known_error": "Our tests don't give its error for the magnetic order of a compound of Np or Pu, and it can choose the wrong order, or give one to a crystal that really has none."}, "notes": ["The moments are spins alone, and a site's is that within a sphere whose radius is about 0.4 of its atom's shortest bond.", "A label such as Np2 counts that element's sites, in the structure's order.", "The values with spin–orbit coupling rest on a further run, with no atom moved and the spins started along c. All the others leave it out. A small change in an actinide's spin doesn't show that the coupling matters little.", "The moments on neptunium and plutonium are the spins alone, without the orbital moment, which opposes the spin and is usually as large or larger. The real moments on neptunium and plutonium, and their order, may be quite different, or they may vanish.", "With a U, an order of the f orbitals can distort a crystal far more than it really does."], "caution": "Some of these results are doubtful; see the notes after them.", "structure": {"cell": {"a": 8.645, "b": 12.226, "c": 7.501, "beta": 124.99}, "sites": [["Rb", "2a", 0, 0, 0], ["Rb", "2b", 0, 0.5, 0], ["Rb", "4f", 0.25, 0.25, 0.5], ["Np", "2c", 0, 0, 0.5], ["Np", "4e", 0.25, 0.25, 0], ["Pu", "2d", 0, 0.5, 0.5], ["O", "4g", 0, 0.2516, 0], ["O", "4i", 0.2509, 0, 0.4995], ["O", "8j", 0.1168, 0.1179, 0.7343], ["O", "8j", 0.1332, 0.3688, 0.7684]], "relaxed_in": "r²SCAN+U (U = 1 eV on Np and 1 eV on Pu)", "starting_structure": "a calculated one from the Alexandria database"}, "values": {"magnetic_order": "antiferromagnetic", "kind_of_order_is_decided_in_this_method": false, "net_moment_μB_per_formula_unit": 0.0, "site_moments_μB": {"Np2": [1.76, -1.76], "Np1": [1.1, -1.1], "Pu": [3.51, -3.51], "O3": [0.06, -0.06], "O4": [0.06, -0.06], "O2": [0.08, -0.08]}, "with_spin_orbit": {"sizes_of_spin_moments_μB": {"Np": {"from": 1.03, "to": 1.62}, "Pu": 3.32}}, "without_it_on_the_same_k_points": {"sizes_of_spin_moments_μB": {"Np": {"from": 1.1, "to": 1.76}, "Pu": 3.51}}, "list_of_orders": [{"order": "the ground state's order (spins opposed in all of the Np2–Np2 pairs at 4.32 Å, none of the Np1–Pu pairs at 4.32 Å, none of the Np1–Np2 pairs at 4.33 Å, all of the Np2–Pu pairs at 4.33 Å and none of the Np2–Np2 pairs at 6.12 Å)", "energy_meV_per_magnetic_atom": -0.3}, {"order": "parallel spins", "energy_meV_per_magnetic_atom": 0}, {"order": "spins opposed in all of the Np2–Np2 pairs at 4.32 Å, none of the Np1–Pu pairs at 4.32 Å, half of the Np1–Np2 pairs at 4.33 Å, half of the Np2–Pu pairs at 4.33 Å and none of the Np2–Np2 pairs at 6.12 Å", "energy_meV_per_magnetic_atom": 1.0}, {"order": "Np opposed to Pu (spins opposed in none of the Np2–Np2 pairs at 4.32 Å, all of the Np1–Pu pairs at 4.32 Å, none of the Np1–Np2 pairs at 4.33 Å, all of the Np2–Pu pairs at 4.33 Å and none of the Np2–Np2 pairs at 6.12 Å)", "energy_meV_per_magnetic_atom": 1.8}, {"order": "spins opposed in all of the Np2–Np2 pairs at 4.32 Å, all of the Np1–Pu pairs at 4.32 Å, all of the Np1–Np2 pairs at 4.33 Å, all of the Np2–Pu pairs at 4.33 Å and none of the Np2–Np2 pairs at 6.12 Å", "energy_meV_per_magnetic_atom": 3.1}]}, "ground_state": {"method": "r²SCAN+U", "program": "dft", "energy_above_hull_meV_per_atom": 50}, "notes_on_the_results": {"notes": ["By their coarse meshes of k-points, the list's energies can be several meV off.", "The crystal's structure is within 0.1 Å of space group I4/mmm.", "The crystal's relaxation began in space group Im-3m with 20 atoms in the primitive cell, and didn't keep that symmetry.", "The magnetic order is undecided, since the lowest states are too close to rank with confidence. One of them has a net moment of 9.0 μB per formula unit, and the values are for another. Spins are opposed in all of the Np2–Np2 pairs at 4.32 Å and in none of the Np1–Np2 pairs at 4.33 Å. The pairs that O bridges at over 140° are Np–O–Np at 4.33 Å (179 to 180°), 1/3 opposed; and Np–O–Pu at 4.33 Å (179 to 180°), 2/3 opposed.", "This is the lowest state found from 21 collinear starts. The list's distances and energies, per Np or Pu atom, are from rougher runs with fewer k-points, on the structure relaxed from parallel spins. With the two compared states relaxed and with the full k-points, this state lies 0.4 meV per Np or Pu atom below parallel spins. The gap depends on the order: in r²SCAN+U and on the same k-points, another state, with a net moment of 9.0 μB per formula unit, has a gap that is 0.22 eV narrower. In the rougher runs, an opposed order at +1.7 meV per Np or Pu atom has a gap in r²SCAN+U that is 0.35 eV wider than parallel spins'. The list leaves out further states, from +1.0 up.", "The electrons with a U may settle in several states, and this is the lowest that a search found in this cell. The orbitals with a U have less symmetry than the starting structure, and the atoms were free to follow. A run that starts from free atoms' orbitals, with high parallel spins, ends instead in a metal. That lies 33 meV per atom above the lowest state that a search of the orbitals finds, with both on a starting guess that a learned potential had relaxed and DFT hadn't."]}}